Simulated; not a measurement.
{"formula": "WFe2", "space_group": "Fd-3m", "property": "orbital make-up of the electronic states", "method": {"name": "r²SCAN, with Löwdin's projections of the states", "program": "our DFT code", "known_error": "In our tests on 61 crystals, our DFT code and VASP agreed within 0.05 eV on a centre and 1 point on a share nine times in ten, but another choice of orbitals often changes a share by 10 to 60% of itself, and typically moves a centre by 0.1 eV, or by 0.3 for an early metal's d and 0.7 for a metal's p."}, "notes": ["Our DFT code projects the states on free atoms' orbitals, made orthogonal by Löwdin's method, and our own script averages over energy, so counts and shares are approximate.", "A shell's centre is the mean energy of the middle 80% of its filled states, over all its element's atoms, and its marks are the means around their 10% and 90% points. Its count includes its share of the bonds, so a formally empty shell has one too.", "Energies are from the Fermi level, and states are counted down to −12 eV, or −17 for W 5d. A shell may have gaps between its marks, so its centre is a mean and needn't be a level. Weight in a distant band can pull a mark far out, and the centre too.", "Densities of states are of both spins, and are converged to about 5%, except beside narrow peaks and in dips. Those at the Fermi level are averaged over about 0.1 eV, so beside a steep edge they take in its tail.", "The rest of the states lies in shells that aren't named, such as most elements' outer s, or in no orbital, as between the atoms. Most metals' empty p shells aren't projected on, so their neighbours' counts and shares take in part of that weight.", "These states are calculated without spin–orbit coupling, which would split W 5d.", "The remaining notes are on the crystal's structure and ground state.", "r²SCAN puts the magnetic metals Cr, Fe and Co too low in energy beside many of their compounds, so one that has been made can seem unstable, most of all where that element is among its competing phases.", "r²SCAN can give a metal moments that are too large, or that the real one lacks, and can choose the wrong order."], "caution": "The crystal's structure or ground state is in some doubt; see the notes after the results.", "structure": {"origin_choice": 2, "cell": {"a": 6.75}, "sites": [["W", "8a", 0.125, 0.125, 0.125], ["Fe", "16d", 0.5, 0.5, 0.5]], "relaxed_in": "r²SCAN", "starting_structure": "a calculated one from the Open Quantum Materials Database"}, "values": {"filled_shells": {"W 5d": {"electrons_per_atom": 5.1, "centre_eV": -2.73, "lower_mark_eV": -5.2, "upper_mark_eV": -0.7}, "Fe 3d": {"electrons_per_atom": 6.7, "centre_eV": -2.87, "lower_mark_eV": -5.0, "upper_mark_eV": -1.0}}, "states_at_the_fermi_level_per_eV_per_atom": 0.94, "mean_states_per_eV_per_atom_in_ranges_from_the_fermi_level": {"−1.5 to 0 eV": 0.91, "−0.3 to 0 eV": 0.69, "0 to 0.3 eV": 1.24, "0 to 1.5 eV": 0.8}, "shares_at_the_fermi_level_percent": {"Fe 3d": 54, "W 5d": 39, "the rest": 7}, "states_at_the_fermi_level_per_eV_per_atom_of_its_element": {"W 5d": 1.1, "Fe 3d": 0.76}}, "ground_state": {"method": "r²SCAN", "program": "our DFT code", "energy_above_hull_meV_per_atom": 141, "magnetic_order": "ferromagnetic"}, "notes_on_the_results": {"notes": ["Within 1.5 eV of the Fermi level the density of states, per eV and atom and averaged over about 0.1 eV, is highest (1.82) at the lower end of that range. Within 1.5 eV of the Fermi level it is lowest (0.36) at +1.05 eV.", "The remaining notes are on the crystal's structure and ground state.", "Another structure of this formula, one from the Materials Project in space group P6_3/mmc, lies 9 meV per atom below the crystal."]}, "run_times": {"this_property": ["Our DFT code, r²SCAN single point with density of states (6 atoms, 9×9×9 k-mesh, 17×17×17 k-mesh for the density of states, spin-polarised): 52 s on 4 vCPUs (Intel Xeon)."]}}